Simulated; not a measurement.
{"formula": "Ti3PoCl7", "space_group": "P3m1", "property": "one free layer's structure and bands, and the energy to peel it off the crystal", "method": {"name": "r²SCAN+U+rVV10 (U = 1.4 eV on Ti), with HSE06 for the gap that is marked so", "program": "dft", "known_error": "Layers with moments or a Hubbard U are all but untested against measurement, and in our tests of r²SCAN+rVV10 on others its exfoliation energies lay within the wide scatter of measurements for three crystals and 35% under the one measurement for a fourth, the gaps of 11 monolayers were on average a fifth narrower than tunnelling spectra give on a substrate (which itself narrows them), and the ionisation energies of three dichalcogenides were within 0.15 eV of the usual values on a substrate, so that with the narrow gaps their affinities came out 0.4 to 0.6 eV too large, while wide-gap BN's ionisation energy was 1.5 eV too small. Those tests were all without HSE06."}, "notes": ["The layer is polar, so its ionisation energies and affinities are for its lower face and then its upper one, by the heights in its structure.", "The layer's gap and levels depend on the Hubbard U, and on the program: in our tests on three such layers, two programs' gaps differed by 0.03 to 0.5 eV.", "The layer's other figures leave out spin–orbit coupling.", "The free layer keeps the order of spins that it has within the crystal, and no other was tried.", "The layer was relaxed with about 14 Å of vacuum between its images, keeping its symmetry, and wasn't tested for distortions or unstable vibrations. Its cell is converged to about 0.3% by its stress, with any steps made between relaxations in fixed cells.", "The space group and the ground state are the bulk crystal's, as are the sizes of the errors in the later notes, though their warnings about the method hold for the layer too.", "The remaining notes are on the crystal's structure and ground state.", "Nearly all the compounds of Po from which the hull is built are copies of like elements' compounds, so a missing competing phase is likelier than usual.", "Without spin–orbit coupling, the gap in r²SCAN+U+rVV10 of a compound of Pb, Bi or Po can be far wider than the real one, as it is in PbTe and Bi₂Te₃.", "With spin–orbit coupling a gap in r²SCAN+U+rVV10 is usually too narrow, so it needn't be nearer the real one than the gap without.", "r²SCAN+U+rVV10 can choose the wrong magnetic order, or give one to a crystal that really has none.", "A U can give moments to a compound with one d electron that really has none, as it does the metal SrVO₃, and VO₂, whose ions really pair."], "caution": "Some of these results are doubtful; see the notes after them.", "structure": {"free_layer": {"layer_group_in_its_standard_setting": "p3m1", "cell": {"a": 7.265, "b": 7.265, "gamma": 120.0}, "columns": ["element", "x", "y", "height_Å", "moment_within_its_sphere_μB"], "atoms": [["Ti", 0.171, 0.342, -0.248, 0.87], ["Ti", 0.171, 0.829, -0.248, 0.87], ["Ti", 0.658, 0.829, -0.248, 0.87], ["Po", 0.3333, 0.6667, 1.718, -0.09], ["Cl", 0.0, 0.0, -1.718, 0.0], ["Cl", 0.0152, 0.5076, -1.607, -0.01], ["Cl", 0.4924, 0.5076, -1.607, -0.01], ["Cl", 0.4924, 0.9848, -1.607, -0.01], ["Cl", 0.3185, 0.1593, 1.013, -0.02], ["Cl", 0.8407, 0.1593, 1.013, -0.02], ["Cl", 0.8407, 0.6815, 1.013, -0.02]], "relaxed_in": "r²SCAN+U+rVV10 (U = 1.4 eV on Ti)"}, "bulk_crystal": {"cell": {"a": 7.252, "c": 6.365}, "sites": [["Ti", "3d", 0.1631, 0.8369, 0], ["Po", "1a", 0, 0, 0.3049], ["Cl", "1b", "1/3", "2/3", 0.766], ["Cl", "3d", 0.4921, 0.5079, 0.2017], ["Cl", "3d", 0.8387, 0.1613, 0.7885]], "relaxed_in": "r²SCAN+U+rVV10 (U = 1.4 eV on Ti)", "starting_structure": "a guess, made by putting other elements into another crystal's structure, with its cell estimated from like compounds, by learned potentials and a fit to DFT's volumes"}}, "values": {"exfoliation_energy_meV_per_Å2": 9.8, "exfoliation_energy_meV_per_atom": 41, "exfoliation_energy_from_a_better_stacking_meV_per_Å2": 10.5, "layer_band_gap_eV": 1.18, "layer_gap_is_direct": false, "layer_least_direct_gap_within_one_spin_eV": 1.28, "layer_valence_top_at": "K", "layer_conduction_bottom_at": "Γ", "layer_band_gap_hse06_eV": 2.23, "layer_band_gap_with_spin_orbit_eV": 0.99, "layer_ionisation_energy_eV": [6.0, 5.85], "layer_electron_affinity_eV": [4.82, 4.67], "layer_step_in_vacuum_level_eV": 0.15, "layer_magnetic_order": "ferromagnetic", "layer_net_moment_μB_per_formula_unit": 3.0, "layer_thickness_between_outermost_nuclei_Å": 3.44, "layer_strain_when_freed_percent": 0.2, "layer_spacing_in_the_crystal_Å": 6.37, "shortest_contact_between_layers_Å": 3.69}, "ground_state": {"method": "r²SCAN+U+rVV10", "program": "dft", "energy_above_hull_meV_per_atom": 65, "magnetic_order": "ferromagnetic", "kind_of_order_is_decided_in_this_method": false}, "notes_on_the_results": {"notes": ["Those differ slightly, which adds to the error of any difference between the runs, and can by itself fail a check.", "By an estimate from runs of rigid layers, the crystal would gain 0.7 meV/Å² by sliding its layers to another stacking.", "Where the edges lie is less sure than the gap, since other valleys may come close.", "In HSE06, by the DFT code, at the same positions and without spin–orbit coupling or a dipole correction, the layer's gap is 2.23 eV. HSE06 was started in more than one way, since it can stay in whichever state of an open shell it begins with. The run that is given began from a filling of the orbitals that a search in PBEsol+U had found, with a U on the d or f orbitals in its semilocal first stage alone. It ends 2.2 meV per atom below the state that HSE06 reaches from r²SCAN+U+rVV10's moments alone, on the same structure. Its run allowed the orbitals less symmetry than the structure, which wasn't relaxed in that state. If they have broken that symmetry, a distortion would probably widen the gap, and an edge may lie at only some of the k-points that the structure makes equivalent. HSE06's band edges weren't sought beyond its k-mesh and the semilocal bands' valleys, so the gap may be narrower. The crystal's gap in HSE06 is 2.16 eV. In the crystal, another state of the electrons lies only 1.6 meV per atom above this one in HSE06, and has a gap of about 1.9 eV, so the result hangs on a very small difference in energy.", "In the DFT code's r²SCAN+U+rVV10, with no dipole correction, the layer's gap is 0.99 eV with spin–orbit coupling and 1.18 eV without. The run with the coupling was started with the spins along the layer's normal.", "Its electrons with a Hubbard U keep the orbitals that they fill in the crystal.", "The shortest contact between the crystal's layers is Po–Cl, which may be partly a chemical bond, unlike those in the van der Waals crystals of our tests.", "The remaining notes are on the crystal's structure and ground state.", "The magnetic order is undecided, since the lowest states are too close to rank with confidence.", "The gap depends on the order: in r²SCAN+U+rVV10 and on the same k-points, another state, with opposed spins and no net moment, has a gap that is 0.07 eV wider."]}, "run_times": {"this_property": ["r²SCAN+U+rVV10 single point, 5 runs (11 atoms, spin-polarised): from 1.9 min (80 k-points) to 5.5 min (16 k-points, cell with vacuum) on 4 vCPUs (Intel Xeon), summing to 18 min.", "r²SCAN+U+rVV10 single point, 2 runs (11 atoms, 80 k-points, spin-polarised): 35 to 70 s each on 16 vCPUs.", "r²SCAN+U+rVV10 relaxation in a fixed cell, 3 runs (11 atoms, 16 k-points, spin-polarised, cell with vacuum): from 1.9 min (4 steps) to 5.1 min (5 steps) on 16 vCPUs, summing to 9.1 min.", "r²SCAN+U+rVV10 single point with band energies, 5 runs (11 atoms, spin-polarised, cell with vacuum): from 31 s (16 k-points, bands at 15 k-points) to 46 s (16 k-points, bands at 12 k-points) on 16 vCPUs (AMD EPYC), summing to 3.1 min.", "HSE06 single point with band energies (11 atoms, 9 k-points, bands at 2 k-points, spin-polarised, cell with vacuum): 84 s on 16 vCPUs (AMD EPYC).", "PBEsol+U single point, 2 runs (11 atoms, spin-polarised): 12 s (9 k-points) and 17 s (4 k-points, cell with vacuum) on 4 vCPUs (Intel Xeon).", "PBEsol+U single point, 2 runs (11 atoms, spin-polarised): 10 s (9 k-points) and 41 s (4 k-points, cell with vacuum) on 16 vCPUs (Intel Xeon).", "PBEsol+U search for the lowest filling of the orbitals, 2 runs (11 atoms, spin-polarised, light settings): 1.8 min (9 k-points) and 4.6 min (4 k-points, cell with vacuum) on 4 vCPUs (Intel Xeon).", "HSE06 single point with band energies (11 atoms, 9 k-points, bands at 2 k-points, spin-polarised, cell with vacuum): 5.0 min on 32 vCPUs (Intel Xeon).", "HSE06 single point (11 atoms, 36 k-points, spin-polarised): 39 s on 16 vCPUs (AMD EPYC).", "HSE06 single point (11 atoms, 36 k-points, spin-polarised): 5.6 min on 16 vCPUs (Intel Xeon).", "r²SCAN+U+rVV10+SOC single point with band energies, 2 runs (11 atoms, 9 k-points, cell with vacuum): 75 s (bands at 10 k-points) and 1.7 min (with a search for the band edges over many further k-points) on 16 vCPUs (AMD EPYC).", "Together these used 11 vCPU-hours."]}}